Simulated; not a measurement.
{"series": "on α-cristobalite SiO₂(101) with 4.9 single silanols per nm²: first LaCp₃ binds at O–H and loses Cp as CpH; then H₂O replaces the grafted group's Cp with OH, releasing CpH (twice); and in this step a precursor of Si binds at the grafted group's O–H and loses NMe₂ as HNMe₂", "what_changes": "the rest of the precursor", "about": "These values are gathered from the members' own records, and the series may have further members that aren't given here. A pair of members is compared in the methods that have both. The methods disagree on it if two put it in opposite orders, each by more than any stated margin, and it's otherwise too close to tell if one is within that margin. Signs are counted likewise. A percentage is null where the mean size is within the margin. Agreement between methods doesn't show that they're right.", "quantities": [{"quantity": "the barrier from the lowest earlier minimum on the surface to the saddle, in eV", "methods_and_checks": ["Plane-wave PAW DFT on slabs in VASP 6.6.1, with no zero-point terms. A learned potential proposed the structures, r²SCAN+rVV10 converged them, and any other method is a single point on those. This sort of step missed our check against measurements. Against 4 measured apparent activation energies, of silanes with silica's OH and of water with Al–CH₃, with zero-point terms added, r²SCAN+rVV10 was off by 0.27 eV on average (31% of their mean size), and too low in 2. On the same structures the error was 0.26 eV (30%) in HSE06-D3(BJ), 0.28 eV (33%) in rev-vdW-DF2, 0.48 eV (56%) in RPBE. Of 5 differences over 0.3 eV between those cases, r²SCAN+rVV10 had the right sign in 3, and was off by 0.45 eV (55%) on average. One reference was measured in supercritical CO₂, and one is our slope through two measured rates. No barrier of a metal precursor, or on a nitride, was checked. As a rough test of energies, one molecule's ligand exchanges in r²SCAN+rVV10 released this share of a whole cycle's measured heat, which includes the film's condensation: 72% for Al₂O₃. These checks, and any counts of repeated searches, are from calculations in our DFT code, another code. On our DFT code's structures for 81 cases, VASP's barriers and energies differed from that code's by a mean 0.016 eV in r²SCAN+rVV10 (1.4% of their mean size), by 0.009 eV or less in HSE06-D3(BJ) and RPBE (under 1%), and by 0.031 eV in rev-vdW-DF2 (3%). In the 38 quickest of 64 cases that were repeated whole, r²SCAN+rVV10's values differed by a median 0.013 eV (1%). But three of those searches ended with another path or site, and had values up to fourfold, or 1.5 eV, apart. RPBE has no dispersion term, so can put a state that dispersion binds, as it does a large adsorbed molecule, far too high. The methods' agreement is therefore also counted without it."], "members": [{"member": "SiH(NMe₂)₃", "note": "Its own record lists a doubt. It counts from a lower form of the surface than most other steps on grafted hydroxides, so a difference from those can be that of their forms.", "r²SCAN+rVV10": 0.55, "HSE06-D3(BJ)": 0.59, "rev-vdW-DF2": 0.51, "RPBE": 0.48}, {"member": "SiMe₃(NMe₂)", "note": "Its own record lists a doubt. It counts from a metastable form of the surface, unlike some other steps on grafted hydroxides, so a difference from those can be that of their forms. In such a lowest product the bridging O usually keeps an H, and the graft can gain a further bond to the surface, which the value includes. Its saddle is very loose, or another motion's.", "HSE06-D3(BJ)": 0.6, "rev-vdW-DF2": 0.58, "RPBE": 0.75}]}, {"quantity": "the largest rise on the whole way from the reactants to the products, any desorption included, in eV", "methods_and_checks": ["Plane-wave PAW DFT on slabs in VASP 6.6.1, with no zero-point terms. A learned potential proposed the structures, r²SCAN+rVV10 converged them, and any other method is a single point on those. This sort of step missed our check against measurements. Against 4 measured apparent activation energies, of silanes with silica's OH and of water with Al–CH₃, with zero-point terms added, r²SCAN+rVV10 was off by 0.27 eV on average (31% of their mean size), and too low in 2. On the same structures the error was 0.26 eV (30%) in HSE06-D3(BJ), 0.28 eV (33%) in rev-vdW-DF2, 0.48 eV (56%) in RPBE. Of 5 differences over 0.3 eV between those cases, r²SCAN+rVV10 had the right sign in 3, and was off by 0.45 eV (55%) on average. One reference was measured in supercritical CO₂, and one is our slope through two measured rates. No barrier of a metal precursor, or on a nitride, was checked. As a rough test of energies, one molecule's ligand exchanges in r²SCAN+rVV10 released this share of a whole cycle's measured heat, which includes the film's condensation: 72% for Al₂O₃. These checks, and any counts of repeated searches, are from calculations in our DFT code, another code. On our DFT code's structures for 81 cases, VASP's barriers and energies differed from that code's by a mean 0.016 eV in r²SCAN+rVV10 (1.4% of their mean size), by 0.009 eV or less in HSE06-D3(BJ) and RPBE (under 1%), and by 0.031 eV in rev-vdW-DF2 (3%). In the 38 quickest of 64 cases that were repeated whole, r²SCAN+rVV10's values differed by a median 0.013 eV (1%). But three of those searches ended with another path or site, and had values up to fourfold, or 1.5 eV, apart. RPBE has no dispersion term, so can put a state that dispersion binds, as it does a large adsorbed molecule, far too high. The methods' agreement is therefore also counted without it."], "members": [{"member": "SiH(NMe₂)₃", "note": "Its own record lists a doubt. It counts from a lower form of the surface than most other steps on grafted hydroxides, so a difference from those can be that of their forms.", "r²SCAN+rVV10": 0.67, "HSE06-D3(BJ)": 0.59, "rev-vdW-DF2": 0.59, "RPBE": 0.54}, {"member": "SiMe₃(NMe₂)", "note": "Its own record lists a doubt. It counts from a metastable form of the surface, unlike some other steps on grafted hydroxides, so a difference from those can be that of their forms. In such a lowest product the bridging O usually keeps an H, and the graft can gain a further bond to the surface, which the value includes.", "r²SCAN+rVV10": 1.27, "HSE06-D3(BJ)": 1.23, "rev-vdW-DF2": 1.2, "RPBE": 0.83}], "agreement": {"margin": 0.03, "all methods but RPBE": {"on_each_member's_sign": {"agree": 2, "disagree": 0}, "on_each_pair's_order": {"agree": 1, "disagree": 0}}, "all methods": {"on_each_member's_sign": {"agree": 2, "disagree": 0}, "on_each_pair's_order": {"agree": 1, "disagree": 0}}, "HSE06-D3(BJ) against r²SCAN+rVV10": {"on_each_member's_sign": {"agree": 2, "disagree": 0}, "on_each_pair's_order": {"agree": 1, "disagree": 0}, "mean_difference": -0.06, "mean_absolute_difference_as_percent_of_the_mean_size": 6.2, "mean_absolute_difference_in_changes_between_members_as_percent_of_their_mean_size": 6.7}, "rev-vdW-DF2 against r²SCAN+rVV10": {"on_each_member's_sign": {"agree": 2, "disagree": 0}, "on_each_pair's_order": {"agree": 1, "disagree": 0}, "mean_difference": -0.075, "mean_absolute_difference_as_percent_of_the_mean_size": 7.7, "mean_absolute_difference_in_changes_between_members_as_percent_of_their_mean_size": 1.7}, "RPBE against r²SCAN+rVV10": {"on_each_member's_sign": {"agree": 2, "disagree": 0}, "on_each_pair's_order": {"agree": 1, "disagree": 0}, "mean_difference": -0.285, "mean_absolute_difference_as_percent_of_the_mean_size": 29.4, "mean_absolute_difference_in_changes_between_members_as_percent_of_their_mean_size": 51.7}}}, {"quantity": "the saddle's energy from the gas, in eV"}, {"quantity": "the adsorption energy, in eV"}, {"quantity": "the reaction energy, in eV"}]}